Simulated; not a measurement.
{"formula": "C8H12N8O5", "space_group": "P-1", "property": "orbital make-up of the electronic states", "method": {"name": "r²SCAN+rVV10, with Löwdin's projections of the states", "program": "our DFT code", "known_error": "In our tests on 61 crystals, our DFT code and VASP agreed within 0.05 eV on a centre and 1 point on a share nine times in ten, but another choice of orbitals often changes a share by 10 to 60% of itself, and typically moves a centre by 0.1 eV, or by 0.3 for an early metal's d and 0.7 for a metal's p."}, "notes": ["Our DFT code projects the states on free atoms' orbitals, made orthogonal by Löwdin's method, and our own script averages over energy, so counts and shares are approximate.", "A shell's centre is the mean energy of the middle 80% of its filled states, over all its element's atoms, and its marks are the means around their 10% and 90% points. Its count includes its share of the bonds, so a formally empty shell has one too.", "Energies are from the valence-band top, and states are counted down to −12 eV. A shell may have gaps between its marks, so its centre is a mean and needn't be a level. Weight in a distant band can pull a mark far out, and the centre too.", "The shares of the highest filled and the lowest empty state are means over any states that are degenerate with them. Those within 0.3 eV can differ, since a flatter band nearby can outweigh that state.", "The rest of the states lies in shells that aren't named, such as most elements' outer s, or in no orbital, as between the atoms.", "The remaining notes are on the crystal's structure and ground state.", "In a crystal of molecules, the gap in r²SCAN+rVV10 was typically 35 to 45% narrower than by G₀W₀ in our tests."], "caution": "Some of these results are doubtful; see the notes after them.", "structure": {"cell": {"a": 7.992, "b": 8.152, "c": 9.688, "alpha": 112.22, "beta": 99.64, "gamma": 97.64}, "sites": [["C", "2i", 0.0694, 0.195, 0.234], ["C", "2i", 0.1464, 0.8411, 0.4247], ["C", "2i", 0.2067, 0.7038, 0.0264], ["C", "2i", 0.2265, 0.8503, 0.2966], ["C", "2i", 0.2361, 0.4585, 0.4431], ["C", "2i", 0.2907, 0.3782, 0.2075], ["C", "2i", 0.3609, 0.9844, 0.3179], ["C", "2i", 0.4215, 0.9859, 0.1874], ["H", "2i", 0.0443, 0.2781, 0.4636], ["H", "2i", 0.0505, 0.6155, 0.1446], ["H", "2i", 0.0966, 0.0392, 0.9274], ["H", "2i", 0.1322, 0.9598, 0.7398], ["H", "2i", 0.1879, 0.5317, 0.6558], ["H", "2i", 0.2189, 0.3249, 0.7688], ["H", "2i", 0.3072, 0.1687, 0.6975], ["H", "2i", 0.3526, 0.6825, 0.642], ["H", "2i", 0.3572, 0.3359, 0.0036], ["H", "2i", 0.3811, 0.8457, 0.9546], ["H", "2i", 0.4202, 0.0912, 0.4302], ["H", "2i", 0.4854, 0.5257, 0.1653], ["O", "2i", 0.0088, 0.7218, 0.3827], ["O", "2i", 0.1416, 0.579, 0.8994], ["O", "2i", 0.2203, 0.9483, 0.5591], ["O", "2i", 0.3241, 0.2817, 0.7883], ["O", "2i", 0.4616, 0.8954, 0.8093], ["N", "2i", 0.0627, 0.9462, 0.8154], ["N", "2i", 0.1069, 0.3066, 0.3855], ["N", "2i", 0.1512, 0.7155, 0.1552], ["N", "2i", 0.162, 0.2258, 0.1413], ["N", "2i", 0.2608, 0.5647, 0.5905], ["N", "2i", 0.3303, 0.4987, 0.3557], ["N", "2i", 0.34, 0.8423, 0.049], ["N", "2i", 0.3862, 0.4138, 0.1184]], "relaxed_in": "r²SCAN+rVV10", "starting_structure": "a measured one from the Crystallography Open Database"}, "values": {"filled_shells": {"C 2p": {"electrons_per_atom": 2.0, "centre_eV": -5.84, "lower_mark_eV": -9.6, "upper_mark_eV": -2.1}, "H 1s": {"electrons_per_atom": 0.5, "centre_eV": -7.21, "lower_mark_eV": -10.2, "upper_mark_eV": -4.7}, "O 2p": {"electrons_per_atom": 4.8, "centre_eV": -3.03, "lower_mark_eV": -7.0, "upper_mark_eV": -0.7}, "N 2p": {"electrons_per_atom": 3.9, "centre_eV": -4.82, "lower_mark_eV": -10.1, "upper_mark_eV": -0.3}}, "shares_within_0.3_eV_of_the_valence_band_top_percent": {"N 2p": 68, "C 2p": 16, "O 2p": 14, "the rest": 1}, "shares_within_0.3_eV_of_the_conduction_band_bottom_percent": {"C 2p": 60, "O 2p": 22, "N 2p": 14, "the rest": 4}, "shares_of_the_highest_filled_state_percent": {"N 2p": 83, "O 2p": 8, "C 2p": 7, "the rest": 1}, "shares_of_the_lowest_empty_state_percent": {"C 2p": 60, "O 2p": 22, "N 2p": 13, "the rest": 4}}, "ground_state": {"method": "r²SCAN+rVV10", "program": "our DFT code", "energy_above_hull_meV_per_atom": 53, "magnetic_order": "none"}, "notes_on_the_results": {"notes": ["What a shell has below the lowest energy that is counted, as in the 2s bands of N, O and F, is left out, so its count can be short. That limit may run through a band here, so the marks and centres of H 1s and N 2p may depend on it."]}, "run_times": {"this_property": ["Our DFT code, r²SCAN+rVV10 single point with density of states (66 atoms, 48 k-points, 448-point k-mesh for the density of states): 2.9 min on 16 vCPUs (AMD EPYC)."]}}